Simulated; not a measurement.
{"formula": "Sc3Pd2Si3", "space_group": "Cmcm", "property": "orbital make-up of the electronic states", "method": {"name": "r²SCAN, with Löwdin's projections of the states", "program": "our DFT code", "known_error": "In our tests on 61 crystals, our DFT code and VASP agreed within 0.05 eV on a centre and 1 point on a share nine times in ten, but another choice of orbitals often changes a share by 10 to 60% of itself, and typically moves a centre by 0.1 eV, or by 0.3 for an early metal's d and 0.7 for a metal's p."}, "notes": ["Our DFT code projects the states on free atoms' orbitals, made orthogonal by Löwdin's method, and our own script averages over energy, so counts and shares are approximate.", "A shell's centre is the mean energy of the middle 80% of its filled states, over all its element's atoms, and its marks are the means around their 10% and 90% points. Its count includes its share of the bonds, so a formally empty shell has one too.", "Energies are from the Fermi level, and states are counted down to −12 eV, or −17 for Sc 3d and Si 3p. A shell may have gaps between its marks, so its centre is a mean and needn't be a level. Weight in a distant band can pull a mark far out, and the centre too.", "Densities of states are of both spins, and are converged to about 5%, except beside narrow peaks and in dips. Those at the Fermi level are averaged over about 0.1 eV, so beside a steep edge they take in its tail.", "The rest of the states lies in shells that aren't named, such as most elements' outer s, or in no orbital, as between the atoms. Most metals' empty p shells aren't projected on, so their neighbours' counts and shares take in part of that weight.", "The d shell of Sc is wide enough to take in part of the neighbours' states, so its weight in the filled states and at the Fermi level can be too high."], "values": {"filled_shells": {"Sc 3d": {"electrons_per_atom": 1.8, "centre_eV": -2.13, "lower_mark_eV": -6.2, "upper_mark_eV": -0.3}, "Pd 4d": {"electrons_per_atom": 9.2, "centre_eV": -4.15, "lower_mark_eV": -5.6, "upper_mark_eV": -2.3}, "Si 3p": {"electrons_per_atom": 3.2, "centre_eV": -3.21, "lower_mark_eV": -6.1, "upper_mark_eV": -0.8}}, "states_at_the_fermi_level_per_eV_per_atom": 0.38, "mean_states_per_eV_per_atom_in_ranges_from_the_fermi_level": {"−1.5 to 0 eV": 0.51, "−0.3 to 0 eV": 0.43, "0 to 0.3 eV": 0.52, "0 to 1.5 eV": 0.55}, "shares_at_the_fermi_level_percent": {"Sc 3d": 58, "Si 3p": 21, "Pd 4d": 11, "the rest": 9}, "states_at_the_fermi_level_per_eV_per_atom_of_its_element": {"Sc 3d": 0.59, "Pd 4d": 0.17, "Si 3p": 0.22}}, "structure": {"cell": {"a": 4.056, "b": 10.133, "c": 13.256}, "sites": [["Sc", "4c", 0, 0.1459, 0.25], ["Sc", "8f", 0, 0.4227, 0.1132], ["Pd", "8f", 0, 0.2852, 0.5923], ["Si", "4c", 0, 0.853, 0.25], ["Si", "8f", 0, 0.1027, 0.0418]], "relaxed_in": "r²SCAN", "starting_structure": "a calculated one from the Open Quantum Materials Database"}, "ground_state": {"method": "r²SCAN", "program": "our DFT code", "energy_above_hull_meV_per_atom": 5, "magnetic_order": "none"}, "notes_on_the_results": {"notes": ["Within 1.5 eV of the Fermi level the density of states, per eV and atom and averaged over about 0.1 eV, is highest (0.69) at +0.30 eV. Within 1.5 eV of the Fermi level it is lowest (0.36) at −0.35 eV."]}, "run_times": {"this_property": ["Our DFT code, r²SCAN single point with density of states (16 atoms, 300 k-points, 1,445-point k-mesh for the density of states): 41 s on 16 vCPUs (AMD EPYC)."]}}